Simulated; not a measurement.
{"formula": "CuGaTeS", "space_group": "I2_12_12_1", "property": "surface energy and band edges", "of": {"face": "(1 1 0)", "terminations": ["CuGaS2, with CuGaTe2 at 2.01 Å beneath it as cut", "CuGaTe2, with CuGaS2 at 2.01 Å beneath it as cut"]}, "method": {"name": "r²SCAN on a slab, with HSE06 for the band edges that are marked so", "program": "dft", "known_error": "In our tests on ten faces, ionisation energies were on average 0.4 eV off in HSE06 and 0.8 in r²SCAN, and up to 1.1 and 1.7 too low (MgO), and seven faces' affinities 0.3 and 0.4 eV off on average, and up to 0.9 and 1.2; the surface energy is untested."}, "notes": ["The band edges are the crystal's own, and leave out the face's states in the gap, which either side may hold.", "The cut breaks 2.2 Cu–S (2.33 Å), 2.2 Cu–Te (2.57 Å), 2.2 Ga–S (2.36 Å) and 2.2 Ga–Te (2.59 Å) bonds per nm², for the two new faces together.", "The slab's two sides differ, so its energy and stress are their means, and any pair of numbers is in the order of the terminations.", "The slab is bare and stoichiometric. A learned potential (PET-OMat) chose its cut and starting positions, from which r²SCAN relaxed it, with its middle held. A reconstruction may have been missed.", "The values leave out spin–orbit coupling.", "The remaining notes are on the crystal's structure and ground state.", "r²SCAN puts Cu's and Ag's filled d levels too high, so such a compound's gap is typically 0.6 to 1.1 eV too narrow, and can close."], "structure": {"cell": {"a": 5.652, "b": 5.713, "c": 11.261}, "sites": [["Cu", "4c", 0, 0.25, 0.0992], ["Ga", "4c", 0, 0.25, 0.6142], ["Te", "4a", 0.2303, 0, 0.25], ["S", "4b", 0.25, 0.5079, 0]], "relaxed_in": "r²SCAN", "starting_structure": "a calculated one from the Open Quantum Materials Database", "slab": {"atoms": 40, "thickness_A": 20.1, "surface_cell": {"a": 6.92, "b": 6.92, "gamma": 109.0}}}, "values": {"mean_surface_energy_J_per_m2": 0.35, "ionisation_energy_eV": [5.05, 4.98], "electron_affinity_eV": [4.37, 4.3], "ionisation_energy_hse06_eV": [5.48, 5.45], "electron_affinity_hse06_eV": [4.16, 4.13], "filled_surface_states_above_valence_top_eV": 0.14, "mean_tensile_surface_stress_averaged_over_directions_N_per_m": 0.3, "outer_atoms_move_out_from_slab_middle_A": [{"S": {"least": -0.15, "greatest": 0.12}, "Cu": -0.45, "Ga": -0.53}, {"Te": {"least": 0.11, "greatest": 0.5}, "Cu": -0.69, "Ga": -0.65}]}, "ground_state": {"method": "r²SCAN", "program": "dft", "energy_above_hull_meV_per_atom": 66, "magnetic_order": "none"}, "run_times": {"this_property": ["The learned potential PET-OMat, first guess at the structure, which DFT may not use (8 atoms): 9 s on 4 vCPUs (Intel Xeon).", "The learned potential PET-OMat, screening and relaxations of candidate slabs, 3 runs (at most 128 atoms): from 48 s (1 face) to 4.7 min (14 faces) on 16 vCPUs, summing to 6.6 min.", "r²SCAN single point, 15 runs: from 16 s (24 atoms, 25 k-points, cell with vacuum) to 4.5 min (64 atoms, 48 k-points, cell with vacuum) on 16 vCPUs (AMD EPYC), summing to 15 min.", "r²SCAN single point, 6 runs: from 17 s (8 atoms, 175 k-points) to 32 s (24 atoms, 9 k-points, cell with vacuum) on 4 vCPUs (AMD EPYC), summing to 2.5 min.", "r²SCAN relaxation in a fixed cell, 6 runs (16 k-points, cell with vacuum): from 26 s (24 atoms, 6 steps) to 50 s (40 atoms, 6 steps) on 16 vCPUs (AMD EPYC), summing to 3.4 min.", "r²SCAN single point with band energies, 3 runs (25 k-points, cell with vacuum): from 50 s (32 atoms, bands at 29 k-points) to 77 s (40 atoms, bands at 20 k-points) on 16 vCPUs (AMD EPYC), summing to 3.3 min.", "r²SCAN single point with band energies, 2 runs (8 atoms, bands at 1 k-point): 10 s (75 k-points) and 12 s (5×5×5 k-mesh) on 4 vCPUs (AMD EPYC).", "HSE06 single point with band energies (8 atoms, 75 k-points, bands at 2 k-points): 25 s on 16 vCPUs (AMD EPYC).", "HSE06 single point, 3 runs (24 atoms, 9 k-points, cell with vacuum): 63 to 68 s each on 16 vCPUs (AMD EPYC), summing to 3.2 min.", "Together these used 8.6 vCPU-hours.", "These runs were for 4 cuts of its faces together."]}}